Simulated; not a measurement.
{"formula": "Ca5Si2As6", "space_group": "Pbam", "property": "spin–orbit splittings at the band edges", "method": {"name": "r²SCAN with spin–orbit coupling", "program": "dft", "known_error": "In our tests on 11 semiconductors with no atom heavier than tellurium, r²SCAN's split-off energies were typically 5% under the measured ones (in Carrier and Wei, arXiv:cond-mat/0403409), while its gaps are usually too narrow, and its spin splittings have had only one test against measurement (Sakano et al., arXiv:1205.3005)."}, "notes": ["The bands, and so the gap, were made self-consistent with spin–orbit coupling, with no atom moved.", "The crystal has an inversion, which with time reversal keeps every level twofold, so no band's spins are split.", "Coordinates of k are in the reciprocal axes of the conventional cell."], "caution": "The crystal's structure or ground state is in some doubt; see the notes after the results.", "values": {"r²SCAN_gap_without_the_coupling_eV": 0.46, "r²SCAN_gap_with_the_coupling_eV": 0.45, "valence_top_at": "zone-boundary point k = (0, 0.5, 0)", "conduction_bottom_at": "Γ", "valence_spin_splitting_meV": 0, "valence_spin_splitting_coefficient_α_eV_Å": 0, "conduction_spin_splitting_meV": 0, "conduction_spin_splitting_coefficient_α_eV_Å": 0}, "structure": {"cell": {"a": 11.643, "b": 13.395, "c": 3.961}, "sites": [["Ca", "2a", 0, 0, 0], ["Ca", "4g", 0.1218, 0.2362, 0], ["Ca", "4g", 0.126, 0.5666, 0], ["Si", "4h", 0.22, 0.8981, 0.5], ["As", "4g", 0.1377, 0.8117, 0], ["As", "4h", 0.0794, 0.3897, 0.5], ["As", "4h", 0.1749, 0.0711, 0.5]], "relaxed_in": "r²SCAN", "starting_structure": "a guess, made by putting other elements into another crystal's structure, and relaxing or resizing it with learned potentials"}, "ground_state": {"method": "r²SCAN", "program": "dft", "energy_above_hull_meV_per_atom": 26, "magnetic_order": "none"}, "notes_on_the_results": {"notes": ["Without the coupling, neither edge is a threefold level that lies clear of the other bands, so no split-off energy is given.", "The remaining notes are on the crystal's structure and ground state.", "In r²SCAN, a gap as narrow as this crystal's is often half the real one, or less."]}, "run_times": {"this_property": ["r²SCAN+SOC single point with band energies (26 atoms, 24 k-points, with a search for the band edges over many further k-points): 42 s on 16 vCPUs (AMD EPYC)."]}}